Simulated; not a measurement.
{"formula": "Ac2AsH2Cl", "space_group": "P-3m1", "property": "effective masses", "method": {"name": "r²SCAN without spin–orbit coupling or phonons, as the bare bands' conductivity masses, averaged over each edge's carriers at 300 K", "program": "The DFT code and BoltzTraP2 26.3.1", "known_error": "In our tests against HSE06 with spin–orbit coupling, r²SCAN's mean masses were 8% off for the electrons of 12 semiconductors and 13% off for the holes of nine, which were mostly too light."}, "notes": ["A carrier's mass is the harmonic mean over directions.", "The distance to the next band is the least at one k-point, among the states within 0.1 eV of the edge.", "Spin–orbit coupling on its heavy atoms can change the masses markedly.", "The remaining notes are on the crystal's structure and ground state.", "The gap in r²SCAN is typically 20 to 30% too narrow, by our tests."], "values": {"electron_mass_mₑ": 0.4, "electron_masses_by_direction_mₑ": {"in the ab plane": 0.4, "along c": 0.41}, "electron_density_of_states_mass_mₑ": 0.39, "effective_density_of_conduction_states_at_300_K_per_cm3": 6.2e+18, "conduction_bottom_at": "Γ", "distance_to_the_next_conduction_band_eV": 0.88, "hole_mass_mₑ": 0.61, "hole_masses_by_direction_mₑ": {"in the ab plane": 0.41, "along c": 12}, "hole_density_of_states_mass_mₑ": 0.97, "effective_density_of_valence_states_at_300_K_per_cm3": 2.4e+19, "valence_top_at": "Γ", "distance_to_the_next_valence_band_eV": 0.12}, "structure": {"cell": {"a": 4.327, "c": 8.116}, "sites": [["Ac", "2d", "1/3", "2/3", 0.2371], ["As", "1a", 0, 0, 0], ["H", "2d", "1/3", "2/3", 0.7194], ["Cl", "1b", 0, 0, 0.5]], "relaxed_in": "r²SCAN", "starting_structure": "a calculated one from the Alexandria database"}, "ground_state": {"method": "r²SCAN", "program": "dft", "energy_above_hull_meV_per_atom": 4, "magnetic_order": "none"}, "run_times": {"this_property": ["r²SCAN single point with band energies, 4 runs (6 atoms, 81 k-points): from 9 s (bands at 54 k-points) to 26 s (bands at 229 k-points) on 4 vCPUs (Intel Xeon), summing to 69 s.", "r²SCAN single point with band energies, 2 runs (6 atoms, 81 k-points, bands at 320 k-points): 9 to 11 s each on 16 vCPUs (Intel Xeon).", "BoltzTraP2, band interpolation and Boltzmann transport (6 atoms, 4 bands, 515 irreducible k-points): 26 s on 4 vCPUs (Intel Xeon).", "Together these used 12 vCPU-minutes."]}}